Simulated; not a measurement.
{"formula": "Zn2GeO4", "space_group": "R-3", "property": "an insulator's gap by GW with its levels iterated, and r²SCAN's screening held", "method": {"name": "evGW₀, starting from the crystal as relaxed in r²SCAN", "program": "VASP 6.6.1; our DFT code", "as_run": ["evGW₀, by VASP on top of our DFT code's G₀W₀, on the structure that r²SCAN relaxed in our DFT code, without spin–orbit coupling or phonons. The levels in G are iterated, while the orbitals and the screening stay r²SCAN's. G₀W₀'s gap includes the effect of the self-energy's off-diagonal terms."], "by_quantity": ["band gap, least direct gap: evGW₀"], "in_general": "The quasiparticle levels are put back into the Green's function until they reproduce themselves, while the orbitals and the screening stay r²SCAN's. That suits s and p semiconductors, and fails where r²SCAN's bands are poor. Spin–orbit coupling and phonons are left out. On nine simple solids it missed measured gaps, with phonons' effect removed, by 0.1 eV on average and 0.4 at worst. Those tests extrapolated the basis, where this calculation takes our DFT code's correction for it, and their errors needn't hold where compact d or f levels form a band edge. None of these tests had the self-energy's off-diagonal terms. Our DFT code calculates the first step and VASP the further cycles. Our own scripts extrapolate the first step in k-points, apply our DFT code's correction for the incomplete basis and the effect of its off-diagonal terms, add the cycles' change, and interpolate onto denser bands."}, "caution": "Some of these results are doubtful; see the notes after them.", "structure": {"cell": {"a": 14.249, "c": 9.516}, "sites": [["Zn", "18f", 0.0215, 0.2117, 0.0843], ["Zn", "18f", 0.0243, 0.2152, 0.4172], ["Ge", "18f", 0.0196, 0.2143, 0.7498], ["O", "18f", 0.0027, 0.3279, 0.7485], ["O", "18f", 0.0842, 0.2088, 0.9037], ["O", "18f", 0.0877, 0.2106, 0.5976], ["O", "18f", 0.1015, 0.2142, 0.2501]], "relaxed_in": "r²SCAN", "starting_structure": "a measured one from the Crystallography Open Database"}, "values": {"band_gap_by_evGW₀_in_eV": 5.43, "least_direct_gap_by_evGW₀_in_eV": 5.43}, "notes_on_the_results": {"notes": ["evGW₀, by VASP on top of our DFT code's G₀W₀, on the structure that r²SCAN relaxed in our DFT code, without spin–orbit coupling or phonons. The levels in G are iterated, while the orbitals and the screening stay r²SCAN's. G₀W₀'s gap includes the effect of the self-energy's off-diagonal terms.", "Band gap by evGW₀: 5.43 eV, direct, at Γ. Other k-points, in another valley or along a flat band, lie so near an edge in energy that whether the gap is direct is too close to tell. Taken at face value, the valence band is 0.05 eV lower at the zone-boundary point k = (0.5, 0.5, 0) than at Γ. Here k is in the reciprocal axes of the conventional cell.", "Between the two edge states r²SCAN gives a gap of 2.73 eV, one step of GW from it gives 5.01 and evGW₀ gives 5.43.", "One step keeps only the share Z of the correction, 0.77 at the top and 0.84 at the bottom.", "Convergence: the first step is our DFT code's, extrapolated in its k-mesh, and with that program's own correction for its incomplete basis, which VASP's cycles lack. The first step also has the self-energy's off-diagonal terms, which let the bands mix and change its gap by −0.09 eV. The cycles lack those too. What the cycles add to it is VASP's, on 4 k-points with the screening cut off at 100 eV. The numerical error is about ±0.28 eV, its largest part from the first step. That error's share from the basis isn't measured for this crystal, but is taken as 40% of G₀W₀'s correction for it, and at least 0.25 eV, with more for the cycles.", "The compact d levels of Zn converge very slowly with the basis in GW, so where they form a band edge, the gap rests on our DFT code's correction for that basis, and may be off by a few tenths of an eV. But its accuracy isn't established for Zn, where the error may be larger. Where r²SCAN mixes Zn's filled 3d levels into the valence top, the off-diagonal terms can undo part of that and raise the top, though no second code has checked by how much. The weights Z, the gaps between the same states and any remark on the bands' order are for the states before they mix.", "The self-energy's off-diagonal terms, which G₀W₀ usually leaves out, are included here. They change its band gap by −0.09 eV, and that figure may be off by an amount that isn't measured for this crystal."], "on_the_method": {"caveats": ["The compact d levels of Zn converge very slowly with the basis in GW, so where they form a band edge, the gap rests on our DFT code's correction for that basis, and may be off by a few tenths of an eV. But its accuracy isn't established for Zn, where the error may be larger.", "The self-energy's off-diagonal terms, which G₀W₀ usually leaves out, are included here. They change its band gap by −0.09 eV, and that figure may be off by an amount that isn't measured for this crystal.", "The numerical error is about ±0.28 eV, its largest part from the first step. That error's share from the basis isn't measured for this crystal, but is taken as 40% of G₀W₀'s correction for it, and at least 0.25 eV, with more for the cycles."], "uncertainty_of_the_calculation": {"band gap": "0.28 eV"}}}, "run_times": {"this_calculation": ["Our DFT code, G₀W₀@r²SCAN quasiparticle energies with their ground state, 2 runs (42 atoms, 1,452 bands, 100 eV screening cutoff): 29 s (4 k-points) and 29 s (2×2×2 k-mesh) on 16 vCPUs (AMD EPYC).", "Our DFT code, G₀W₀@r²SCAN quasiparticle energies without the basis correction, with their ground state (42 atoms, 2×2×2 k-mesh, 1,452 bands, 100 eV screening cutoff): 88 s on 16 vCPUs (Intel Xeon).", "Our DFT code, G₀W₀@r²SCAN quasiparticle energies with the basis correction, with their ground state (42 atoms, 2×2×2 k-mesh, 917 bands, 101 eV screening cutoff): 83 s on 16 vCPUs (Intel Xeon).", "Our DFT code, G₀W₀@r²SCAN quasiparticle energies with the basis correction and off-diagonal terms, with their ground state (42 atoms, 2×2×2 k-mesh, 917 bands, 101 eV screening cutoff): 68 s on 16 vCPUs (Intel Xeon).", "Our DFT code, r²SCAN single point with band energies (42 atoms, 3×3×3 k-mesh, bands at 1 k-point): 9 s on 16 vCPUs (Intel Xeon)."]}}